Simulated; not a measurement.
{"formula": "Ga0.625Cu0.375N", "space_group": "P6_3mc", "property": "random alloy", "of": {"alloy": "Ga1-xCuxN", "x": 0.375}, "method": {"name": "r²SCAN on a special quasirandom cell of 64 atoms, at 0 K and without the entropy of mixing", "program": "The DFT code, and icet 4.0 for the arrangement", "known_error": "We have no test on such alloys, and in our tests on eight alloys of two metals, the mixing energy missed the measured or fitted one by 17 meV per atom on average, and by 48 in Cu–Au."}, "notes": ["The cell's spins were started in the ferromagnetic order that was found for CuN. No other start was tried, so a lower state may exist, and a real alloy's spins may be disordered. The mixing energy is taken from each end member's own lowest state, which for GaN has no moments.", "In our tests on metals, r²SCAN made strong magnets' moments 14% too large on average, and gave moments to many that have no magnetic order, which can also shift a mixing energy.", "Without a U, r²SCAN's gap in a compound with moments on an open d shell can be several times too narrow, or missing.", "The distances are means over each shared site's 4 nearest atoms.", "The formation energy is relative to α-Ga, fcc Cu and N₂ molecules."], "structure": {"cell": {"a": 3.16, "c": 5.192}, "sites": [[{"Ga": 0.625, "Cu": 0.375}, "2b", "1/3", "2/3", 0], ["N", "2b", "1/3", "2/3", 0.3734]], "relaxed_in": "r²SCAN", "starting_structure": "one between the relaxed GaN and CuN, both begun in the structure of GaN, which is a calculated one from the Materials Project"}, "values": {"mixing_energy_meV_per_atom": 100.4, "interaction_parameter_eV_per_shared_site": 0.857, "formation_energy_eV_per_atom": 0.054, "net_spin_moment_μB_per_atom": 0.09, "mean_sizes_of_spin_moments_in_atomic_spheres_μB": {"Cu": 0.28, "N": 0.11}, "density_g_per_cm3": 6.02, "volume_Å3_per_atom": 11.22, "volume_above_vegards_law_percent": 1.2, "mean_nearest_neighbour_distances_Å": {"Ga–N": 1.94, "Cu–N": 1.94}}, "ground_state": {"method": "r²SCAN", "program": "dft", "energy_above_hull_meV_per_atom": 465}, "notes_on_the_results": {"notes": ["The cell has no gap in r²SCAN, so HSE06 wasn't run.", "Among measured and predicted phases the hull is of GaN (P6_3mc), solid N2 (Pa-3) and Cu, and lies 365 meV per atom below the end members in this structure, from which the mixing energy is taken.", "The mixing energy takes the end members on the cell's own k-points, and would be 100.6 meV per atom with them on their usual meshes. In our tests on small cells of metals, the k-points left errors of up to 4 meV per atom in the mixing energy.", "Of its spins, 1 of the 8 on Cu ended against the net moment, and none had turned over.", "The structure is the supercell's average, in GaN's symmetry, and the atoms lie up to 0.10 Å from its sites. A learned potential took the relaxation's first steps, and DFT finished it."]}, "run_times": {"this_property": ["r²SCAN single point, 3 runs (4 atoms): from 4 s (245 k-points, spin-polarised) to 14 s (2,000 k-points) on 4 vCPUs, summing to 23 s.", "r²SCAN relaxation (4 atoms, 245 k-points, 4 steps): 4 s on 4 vCPUs (Intel Xeon).", "r²SCAN single point with band energies, 2 runs (4 atoms, 245 k-points): 5 s (bands at 3 k-points) and 7 s (bands at 125 k-points) on 4 vCPUs (Intel Xeon).", "The learned potential PET-MAD, first guess at the structure, which DFT may not use (4 atoms): 16 s on 4 vCPUs (AMD EPYC).", "r²SCAN single point, 11 runs: from 4 s (4 atoms, 245 k-points, spin-polarised) to 31 s (4 atoms, 2,000 k-points, spin-polarised) on 4 vCPUs (AMD EPYC), summing to 2.2 min.", "r²SCAN single point, 2 runs (spin-polarised): 11 s (8 atoms, 576 k-points, light settings) and 6.8 min (64 atoms, 5×5×5 k-mesh) on 16 vCPUs (AMD EPYC).", "r²SCAN relaxation, 5 runs (4 atoms, spin-polarised): from 12 s (486 k-points, 4 steps) to 19 s (320 k-points, 9 steps) on 4 vCPUs (AMD EPYC), summing to 79 s.", "r²SCAN relaxation, 3 runs: from 14 s (4 atoms, 6,292 k-points, 9 steps) to 13 min (64 atoms, 4×4×4 k-mesh, spin-polarised, 5 steps) on 16 vCPUs (AMD EPYC), summing to 14 min.", "r²SCAN single point with band energies (4 atoms, 6,292 k-points, bands at 356 k-points, spin-polarised): 16 s on 16 vCPUs (AMD EPYC).", "The learned potential PET-OMat, relaxations of the shaken end members, with the choice of their supercell (64 atoms): 51 s on 4 vCPUs (AMD EPYC).", "icet and the learned potential PET-OMat, search for a special quasirandom structure, and its relaxation to start DFT from (64 atoms): 58 s on 4 vCPUs (AMD EPYC).", "Together these used 6.1 vCPU-hours.", "Its runs, timed or not, include those on its pure end members."]}}